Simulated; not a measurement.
{"film": "Ru", "face": "Ru(0001)", "precursor": "Ru(tmm)(CO)3", "co_reactants": ["H2"], "abbreviations": {"tmm": "trimethylenemethane, C4H6"}, "about": "A calculated cycle of thermal atomic layer deposition (ALD), in growth on one face of the film itself, so it says nothing of nucleation on another material. Its values are calculated, and use a measurement only where they say so. The precursor and the process may never have been tried, and volatility wasn't calculated. * marks an adsorbed species, (g) a gas and (s) a solid. Formulas show which atoms are joined, and no multiple bonds.", "caveat": "In rev-vdW-DF2's tests of this slab with Cl, CO and an adatom, a finer k-mesh than the energies' moved an energy of adsorption by up to 0.01 eV (0.5%), a wider cell (where the site was the same) by 0.01 eV (0.6%), and more held layers by 0.07 eV (3.3%), where the percentages are of those energies' mean size.", "series": ["Thermal ALD on Ru(0001) with H2, in which the metal's precursor changes", "Thermal ALD on Ru(0001) from Ru(tmm)(CO)3, in which the co-reactant changes", "Thermal ALD from Ru(tmm)(CO)3 and H2, in which the film or its face changes"], "conditions": "Ru(tmm)(CO)3 at 10 Pa for 2 s, then H2 at 100 Pa for 10 s, each followed by 5 s in vacuum.", "method": {"slab": "The slab was cut from the crystal at rev-vdW-DF2's lattice (a = 2.711, c = 4.276 Å), and is 6.4 Å thick, with its lowest 50% of atoms held.", "dft": "Plane-wave PAW DFT in our DFT code. Each adsorbed fragment and each step was calculated alone on a slab about 11 to 14 Å wide. Learned potentials proposed poses and paths, and rev-vdW-DF2 gave the structures and the adsorbates' harmonic vibrations. r²SCAN+rVV10, optB88-vdW and RPBE are single points on those. optB88-vdW is close kin to rev-vdW-DF2, so their agreement shows little. RPBE has no dispersion, and can leave a molecule unbound on those structures, which acts as a false barrier to its landing, so its kinetics means little for bulky precursors.", "network": "The steps were listed by rule: the loss of each ligand, the scissions of small fragments, chosen transfers of H and of ligands, and the ways to volatile products. A step outside that list may be faster. A metal complex or silane that any of our cycles doses is taken only in the pose in which it lands, even where a step makes it on the face. Some have a form that is lower by 0.2 to about 2 eV, so such a step can be far too slow. A larger ligand breaks down only by the one or two routes that a rough search with the learned potential PET-MAD found easiest, and takes H in one order. That choice matters: for one Ru precursor, adding other cycles' carbon fragments cut the growth 7 to 600 times, and the precursor's own deposition thousands of times.", "rates": "Harmonic transition-state theory, on the adsorbates' own modes less a saddle's lowest, with those under 50 cm⁻¹ raised to that, and ideal gases with their full entropy. There's no tunnelling, and equivalent paths count once. Diffusion and a molecule's landing in its adsorbed state are assumed to have no barrier. An atom joins or leaves a solid, with no barrier, as a bare adatom. On a flat face a lone one usually lies well above the solid, so the last ligand may leave more easily at a real step or island. A metal atom can also do so with one of the face's O, as at a kink, and in a further run with one halogen. Either can give etching, which may or may not be real. Where DFT's layers of a compound film's own elements, or of Al or Zn, gather into islands, atoms also pass straight between those and the solids, which can speed etching as well as growth, though a step's values are a lone adatom's. Other atoms first have to leave theirs.", "simulation": "Our own mean-field rate equations, with 15 sites a nm² and nothing fitted to measurements, ran from the clean face for up to 100 cycles. Residues can go on building up for thousands, so even a growth that isn't marked as still changing may later fall, or stop. By-products never return, one with a metal, Si or B but no C or H leaves no faster than its vapour pressure in that functional allows (where it isn't also a reactant, and the calculated solids and 100 Pa of O2 can make it up; RPBE's is often many powers of ten above the others', and can give false etching), and the face keeps its structure. In a cycle, residues stay on top and block the face, and a solid that their chemical potentials favour is only noted. The precursor was also run by itself, on the steps that all its cycles on this face share, and once more with its metal's carbides, nitrides, oxides and phosphides free to grow and one atomic layer of the film within reach. Any carbon of its own can also become graphite, with no barrier, in a third such run, and in no other. In those three its own O, and its N except on a nitride, are crowded as its other fragments are. No other solid has a surface of its own, so the model can miss the growth of an oxide that ends a real window. The cycles ended sooner only where they repeated exactly, or were very slow to integrate. Any others are marked as still changing if their deposit varied by over 5% plus 0.005 atoms a nm² in the last 30, unless they swing. A swing's mean can depend on the time steps. Bare foreign adatoms that are under 1e-20 a site name no solid, unless the face also holds islands of them, or bare carbon chains.", "crowding": "A fragment's binding weakens as in DFT's layers of it, or of one with the same two or more atoms other than H, and steeply beyond the densest, which a small cell can make too sharp for a large ligand. Any other, and NH3, is raised by the layer's spreading pressure times its van der Waals footprint, and if it's volatile by at most its binding. Any attraction in DFT's layers is left out, unless single atoms gather into islands. A gas with a calculated vapour pressure counts as volatile above 1e-4 Pa, a sharp switch that can itself start or stop the growth. Only this cycle's own layers lend their curves, so another cycle on this face may crowd the same fragment differently. A molecule that may lie on top of the layer takes almost no room, so one that evaporates slowly can pile up past a layer. A metal complex's saddle is raised as its reactants are, and any other by the mean of its two sides. There are no hydrogen bonds between unlike species, so NH3 and H2O are hindered too much. In 5678 of our rev-vdW-DF2 calculations of a fragment or a saddle in a layer of another, made after this rule was chosen, the mean rise was 0.52 eV, and 0.80 eV by this rule, whose mean error was 0.50 eV (77% of the rises' mean size). 40% of those layers were of O, CO, Cl or F, and 75% on pure metals. A full layer can jam, since a step's products need their whole size in it, which can give a false lack of growth. Growth can be very sensitive to those sizes: making one residue 7% smaller cut one cycle's a hundredfold, and giving fragments that differ only in H their own sizes, in place of one, moved some onsets by over 200 K, in several functionals alike. The model also assumes that H crowds only H, that bare metal atoms crowd only each other, that a co-reactant's own O, N, halogen, Si, B, Al or Zn species crowd only each other (but for O beside a halide or oxide precursor), and that all the rest crowd each other. In DFT's layers those groups do crowd each other. The assumption stands in for a real layer's defects and for reactions on top of it, so the groups' amounts can add up to more than a real face holds. One further run has a single group. Where a layer was calculated in two cells, and its lone fragment binds more strongly in the wider one than in the narrower, that gain is left out, as is any smaller repulsion."}, "checks_against_measurements": ["This model missed our pass mark against published processes (70% of each outcome right, and temperatures within 50 K, better than guessing their median and 75% in order). So did an earlier version, whose cases guided its changes. It ran at its own doses, on flat faces, and is fitted to no case, but wasn't built blind to any. Growth counted, self-limited or not, at any temperature that the paper tried, unless one foreign solid stayed favoured. The figures are rev-vdW-DF2's. Its new cases are too few for a pass. Of 6 processes that grew the metal, it grew it in 3, but all of those are just old cases with one more dose. In 6 that grew an oxide or a nitride, it grew no metal, but nothing else either. For 7 precursors, its temperatures of decomposition were a mean 219 K from the published ones (42% of the absolute temperature; +162 K with its sign), or 120 K (23%; +40 K) if their carbon can become graphite, against 85 K for guessing their median. Many of the published ones are only upper bounds, and one is disputed. On the old cases, which are no test of the changes, it grew the metal in 19 of the 24 that did (RPBE in 4, and rev-vdW-DF2 in 2 if every adsorbate crowds every other), and wrongly in 3 of the 11 that didn't. It was off by 78 K (16%; +58 K) in 18 lowest reported temperatures of growth, against 47 K for guessing, and by 267 K (50%; +255 K) in 8 of decomposition, or 126 K (24%; +37 K) with graphite, against 86 K. Temperatures outside 50 to 650 °C count as those ends, and without graphite 9 of the 15 precursors didn't decompose below 650 °C. Most of the processes that grew the metal burn the ligands of Ru, Rh or Ir, and none confirms the model's growth from a chloride, or of a silicide or an aluminide.", "Against the tabulated enthalpies of 26 whole reactions of 12 precursors (halides, carbonyls and RuO₄), for each molecule of precursor, the mean absolute error was 1.57 eV (47% of the mean size) in rev-vdW-DF2, 1.59 (47%) in r²SCAN+rVV10, 1.94 (57%) in optB88-vdW and 1.76 (52%) in RPBE. Every one was too far uphill in every method, so the methods' spread doesn't show this error. VASP repeated three of them in all but RPBE, and was a further 0.05 to 0.36 eV uphill (2% to 13% of the error). In rev-vdW-DF2, 93 differences between them of over 0.3 eV (5.1 on average) were 15% off, and 95% had the right sign. So rev-vdW-DF2 missed our pass mark (0.5 eV and 15%). For 3 that burn two precursors' ligands, the mean absolute error was 5.53 eV (8.9% of the mean size) in rev-vdW-DF2, 4.46 (7.1%) in r²SCAN+rVV10, 5.67 (9.1%) in optB88-vdW and 4.88 (7.8%) in RPBE. So rev-vdW-DF2 missed our pass mark (the same).", "Against 15 barriers of small molecules on Ru, Rh, Ir and NiAl, derived from measurements (three are those of functionals that match molecular beams, one of them RPBE), the mean absolute error was 0.41 eV (46% of the mean size) in rev-vdW-DF2, 0.50 (55%) in r²SCAN+rVV10, 0.35 (39%) in optB88-vdW and 0.16 (18%) in RPBE. On average rev-vdW-DF2 put the 7 from the gas 0.56 eV (77%) too low, the 5 splittings on the surface 0.29 eV (31%) too low and the 3 recombinations 0.28 eV (22%) too high. In rev-vdW-DF2, 29 differences between them of over 0.2 eV (0.87 on average) were 58% off, and 86% had the right sign. So rev-vdW-DF2 missed our pass mark (0.2 eV and 25%, with differences under 50% off and 85% right in sign). RPBE met it. Trends between faces are barely tested. No measured case had a halogen, a precursor or a large ligand, or was on Mo or a silicide.", "Against 9 binding energies of H, O and small molecules on Ru, Rh and Ir, derived from measurements, the mean absolute error was 0.33 eV (29% of the mean size) in rev-vdW-DF2, 0.49 (43%) in r²SCAN+rVV10, 0.33 (29%) in optB88-vdW and 0.29 (25%) in RPBE. In rev-vdW-DF2, all of them were too strong. RPBE's error is mostly that of NH₃ and two alkanes, which it binds too weakly or not at all. In rev-vdW-DF2, 7 differences between them of over 0.2 eV (0.61 on average) were 25% off, and 100% had the right sign. So rev-vdW-DF2 missed our pass mark (0.2 eV and 25%, with differences under 50% off and 85% right in sign). Trends between faces are barely tested. No measured case had a halogen, a precursor or a large ligand, or was on Mo or a compound."], "this_network": {"fragments": 57, "steps": {"with a saddle": 79, "with no saddle on their lowest proposed path": 2, "with an estimated top": 2}, "layers": 11}, "how_steps_are_given": "Each functional's list is the reaction energy and the barrier (electronic, in eV), and log10 of the rate constant per second at 200, 300 and 400 °C. All are for the bare face, and count from reactants that lie apart, so crowding changes them. A rate is the constant times each reactant's coverage, and a landing's is for one site at its dose's pressure. The bonds and the prefactor are rev-vdW-DF2's, and the prefactor goes with the electronic barrier at 300 °C. The lists of fastest steps rank only scissions, chosen transfers and desorption, and not additions or most other reverse steps, which may be faster.", "cycle": {"simulation": "rev-vdW-DF2's at 275 °C", "outcome": "self-limited growth, with solid C favoured", "its last cycle's balance for each Ru atom, to two figures, without traces but with side reactions, which an endless supply of gas can make huge": "Ru(tmm)(CO)3(g) + 1.8 H2(g) → Ru(s) + 0.34 CH3CHCH2(g) + 0.81 C2H4(g) + 0.2 C2H2(g) + 3 CO(g) + 0.94 CH4(g)", "route": "One closed route along that cycle's net flows, for one unit of Ru. Others run beside it, so its net reaction needn't be the balance.", "net": {"reaction": "Ru(tmm)(CO)3(g) + H2(g) → Ru(s) + 2 C2H4(g) + 3 CO(g)", "electronic energy, and free energy at 200, 300 and 400 °C with each gas at 1 bar, in eV": {"rev-vdW-DF2": [2.69, 0.31, -0.17, -0.64], "r²SCAN+rVV10": [2.9, 0.52, 0.04, -0.43], "optB88-vdW": [2.59, 0.21, -0.27, -0.74], "RPBE": [2.2, -0.18, -0.66, -1.13]}, "agreement": "The functionals disagree on the sign at 300 °C, where they differ by up to 0.70 eV, or 246% of its mean size.", "by_other_methods": {"about": "Enthalpy at 298 K, partly from measurement. The gases and the solid's free atoms are in each method, in Gaussians, with rev-vdW-DF2's vibrations. The atoms condense by their elements' measured enthalpies of sublimation (CRC Handbook, 2000), and a compound forms from its elements in rev-vdW-DF2. It has no spin–orbit coupling, whose lowering of a heavy atom would put deposition further downhill. No rate or simulation uses it. Against the tabulated enthalpies of 12 reductions of gaseous halides and oxides by H₂, the mean absolute error was 0.46 eV (20% of the mean size) in ωB97M-V, 0.55 (23%) in ωB97M(2) and 0.35 (15%) in CCSD(T). So ωB97M-V missed our pass mark (0.5 eV and 15%). On the 26 reactions by which the slabs' methods were checked, the mean absolute error was 0.72 eV (21% of the mean size) in ωB97M-V, 0.85 (25%) in ωB97M(2) and 0.32 (9.4%) in CCSD(T). On the 3 that burn ligands, the mean absolute error was 1.68 eV (2.7% of the mean size) in ωB97M-V, 1.68 (2.7%) in ωB97M(2) and 0.32 (2.1%) in CCSD(T) (on the 1 that gave a value). No scored case had Rh or Ir.", "enthalpy_at_25_°C_eV": {"CCSD(T)": 1.69, "ωB97M-V": 1.15, "ωB97M(2)": 2.12}}}, "doses": [{"dose": "Ru(tmm)(CO)3", "sum": "Ru(tmm)(CO)3(g) → Ru(s) + CH2CC* + 3 CO(g) + 3/2 H2(g) + CH*", "steps": [{"step": "Ru(tmm)(CO)3(g) → Ru(tmm)(CO)3*", "rev-vdW-DF2": [-3.4, 0.0, 3.7, 3.7, 3.6], "r²SCAN+rVV10": [-4.0, 0.0, 3.7, 3.7, 3.6], "optB88-vdW": [-3.22, 0.0, 3.7, 3.7, 3.6], "RPBE": [-1.07, 0.0, 3.7, 3.7, 3.6]}, {"step": "Ru(tmm)(CO)3* → Ru(CH2C(CH)CH2)(CO)3* + H*", "rev-vdW-DF2": [-0.92, 0.36, 10.1, 10.5, 10.9], "r²SCAN+rVV10": [-1.0, 0.38, 9.9, 10.4, 10.8], "optB88-vdW": [-0.76, 0.49, 8.8, 9.5, 10.0], "RPBE": [-0.58, 0.59, 7.6, 8.5, 9.2], "bonds_at_the_saddle": "C–H 1.55 Å", "log10_prefactor": 13.7}, {"step": "Ru(CH2C(CH)CH2)(CO)3* → Ru(CO)3* + CH2C(CH)CH2*", "note": "Its top isn't a converged saddle, but is held where a learned potential's was.", "rev-vdW-DF2": [-0.03, 0.51, 7.8, 8.9, 9.6], "r²SCAN+rVV10": [-0.03, 0.59, 7.0, 8.2, 9.0], "optB88-vdW": [-0.05, 0.41, 8.9, 9.8, 10.4], "RPBE": [-0.11, 0.17, 11.4, 11.8, 12.1], "log10_prefactor": 13.4}, {"step": "Ru(CO)3* → Ru(CO)2* + CO*", "note": "Its top isn't a converged saddle, but is held where a learned potential's was.", "rev-vdW-DF2": [-0.11, 0.21, 11.0, 11.3, 11.6], "r²SCAN+rVV10": [-0.18, 0.24, 10.7, 11.1, 11.4], "optB88-vdW": [-0.08, 0.23, 10.8, 11.2, 11.5], "RPBE": [-0.05, 0.26, 10.4, 10.9, 11.2], "log10_prefactor": 13.2}, {"step": "CH2C(CH)CH2* → CH2C(C)CH2* + H*", "rev-vdW-DF2": [-0.33, 0.27, 11.1, 11.5, 11.8], "r²SCAN+rVV10": [-0.38, 0.26, 11.2, 11.6, 11.8], "optB88-vdW": [-0.29, 0.3, 10.7, 11.2, 11.5], "RPBE": [-0.29, 0.3, 10.7, 11.2, 11.5], "bonds_at_the_saddle": "C–H 1.59 Å", "log10_prefactor": 13.8}, {"step": "CH2C(C)CH2* → CH2C(C)CH* + H*", "rev-vdW-DF2": [0.1, 0.64, 7.6, 8.6, 9.3], "r²SCAN+rVV10": [0.06, 0.63, 7.7, 8.7, 9.4], "optB88-vdW": [0.21, 0.74, 6.5, 7.7, 8.5], "RPBE": [0.19, 0.72, 6.8, 7.9, 8.7], "bonds_at_the_saddle": "C–H 1.65 Å", "log10_prefactor": 14.2}, {"step": "CH2C(C)CH* → CH2CC* + CH*", "rev-vdW-DF2": [-0.5, 0.8, 5.6, 7.0, 8.0], "r²SCAN+rVV10": [-0.6, 0.85, 5.0, 6.5, 7.6], "optB88-vdW": [-0.48, 0.77, 5.9, 7.2, 8.2], "RPBE": [-0.49, 0.66, 7.0, 8.2, 9.0], "bonds_at_the_saddle": "C–C 1.87 Å", "log10_prefactor": 14.0}, {"step": "Ru(CO)2* → Ru(CO)* + CO*", "rev-vdW-DF2": [0.18, 0.41, 9.1, 9.9, 10.5], "r²SCAN+rVV10": [0.25, 0.51, 8.0, 9.0, 9.7], "optB88-vdW": [0.07, 0.33, 10.0, 10.6, 11.1], "RPBE": [-0.23, 0.13, 12.1, 12.4, 12.6], "bonds_at_the_saddle": "Ru–O 3.27 Å", "log10_prefactor": 13.5}, {"step": "Ru(CO)* → Ru* + CO*", "rev-vdW-DF2": [-0.19, 0.27, 10.0, 10.5, 10.9], "r²SCAN+rVV10": [-0.21, 0.27, 9.9, 10.5, 10.8], "optB88-vdW": [-0.22, 0.26, 10.1, 10.5, 10.9], "RPBE": [-0.22, 0.31, 9.6, 10.2, 10.6], "bonds_at_the_saddle": "Ru–C 2.84 Å", "log10_prefactor": 12.9}, {"step": "CO* → CO(g)", "times": "3", "rev-vdW-DF2": [2.03, 2.03, -5.3, -1.7, 0.8], "r²SCAN+rVV10": [2.22, 2.22, -7.3, -3.4, -0.6], "optB88-vdW": [1.99, 1.99, -4.8, -1.3, 1.1], "RPBE": [1.65, 1.65, -1.2, 1.7, 3.7], "log10_prefactor": 16.2}, {"step": "2 H* → H2*, with no saddle by assumption", "times": "3/2", "note": "Many starts of H2* fell apart as they relaxed on the learned potential PET-MAD, so the simulation lets it split and rejoin with no saddle, beside any path that has one. DFT didn't test that.", "reaction_energy_eV": {"rev-vdW-DF2": 0.71, "r²SCAN+rVV10": 0.77, "optB88-vdW": 0.67, "RPBE": 0.66}}, {"step": "H2* → H2(g)", "times": "3/2", "rev-vdW-DF2": [0.52, 0.52, 9.1, 9.9, 10.5], "r²SCAN+rVV10": [0.69, 0.69, 7.3, 8.5, 9.3], "optB88-vdW": [0.44, 0.44, 9.9, 10.6, 11.1], "RPBE": [0.28, 0.28, 11.6, 12.0, 12.3], "log10_prefactor": 14.5}, {"step": "Ru* → Ru(s)", "reaction_energy_eV": {"rev-vdW-DF2": -1.34, "r²SCAN+rVV10": -1.37, "optB88-vdW": -1.26, "RPBE": -1.24}}]}, {"dose": "H2", "sum": "CH2CC* + 5/2 H2(g) + CH* → 2 C2H4(g)", "steps": [{"step": "CH2CC* → CH2C* + C*", "rev-vdW-DF2": [-0.57, 1.02, 2.2, 4.1, 5.4], "r²SCAN+rVV10": [-0.69, 1.01, 2.3, 4.1, 5.4], "optB88-vdW": [-0.57, 1.03, 2.1, 4.0, 5.3], "RPBE": [-0.53, 1.03, 2.1, 4.0, 5.3], "bonds_at_the_saddle": "C–C 2.02 Å", "log10_prefactor": 13.1}, {"step": "H2(g) → H2*", "times": "5/2", "rev-vdW-DF2": [-0.52, 0.0, 5.8, 5.7, 5.7], "r²SCAN+rVV10": [-0.69, 0.0, 5.8, 5.7, 5.7], "optB88-vdW": [-0.44, 0.0, 5.8, 5.7, 5.7], "RPBE": [-0.28, 0.0, 5.8, 5.7, 5.7]}, {"step": "H2* → 2 H*, with no saddle by assumption", "times": "5/2", "note": "Many starts of H2* fell apart as they relaxed on the learned potential PET-MAD, so the simulation lets it split and rejoin with no saddle, beside any path that has one. DFT didn't test that.", "reaction_energy_eV": {"rev-vdW-DF2": -0.71, "r²SCAN+rVV10": -0.77, "optB88-vdW": -0.67, "RPBE": -0.66}}, {"step": "CH* + C* → CHC*", "rev-vdW-DF2": [0.3, 1.35, -1.4, 1.1, 2.9], "r²SCAN+rVV10": [0.41, 1.48, -2.8, 0.0, 1.9], "optB88-vdW": [0.32, 1.36, -1.5, 1.1, 2.8], "RPBE": [0.26, 1.31, -0.9, 1.5, 3.2], "bonds_at_the_saddle": "C–C 2.12 Å", "log10_prefactor": 13.0}, {"step": "CHC* + H* → CH2C*", "rev-vdW-DF2": [0.1, 0.9, 3.8, 5.4, 6.6], "r²SCAN+rVV10": [0.18, 0.94, 3.3, 5.1, 6.3], "optB88-vdW": [-0.03, 0.91, 3.7, 5.4, 6.6], "RPBE": [-0.05, 0.89, 3.9, 5.6, 6.8], "bonds_at_the_saddle": "C–H 1.48 Å", "log10_prefactor": 13.4}, {"step": "CH2C* + H* → CH2CH*", "times": "2", "rev-vdW-DF2": [0.52, 0.62, 6.5, 7.7, 8.5], "r²SCAN+rVV10": [0.57, 0.66, 6.1, 7.3, 8.2], "optB88-vdW": [0.5, 0.62, 6.5, 7.7, 8.5], "RPBE": [0.49, 0.6, 6.7, 7.8, 8.6], "bonds_at_the_saddle": "C–H 1.52 Å", "log10_prefactor": 13.1}, {"step": "CH2CH* + H* → C2H4*", "times": "2", "rev-vdW-DF2": [0.31, 0.59, 6.7, 7.9, 8.7], "r²SCAN+rVV10": [0.35, 0.62, 6.4, 7.6, 8.4], "optB88-vdW": [0.27, 0.59, 6.7, 7.9, 8.7], "RPBE": [0.28, 0.58, 6.8, 8.0, 8.7], "bonds_at_the_saddle": "C–H 1.57 Å", "log10_prefactor": 13.1}, {"step": "C2H4* → C2H4(g)", "times": "2", "rev-vdW-DF2": [1.45, 1.45, 1.4, 4.1, 6.0], "r²SCAN+rVV10": [1.72, 1.72, -1.5, 1.7, 3.9], "optB88-vdW": [1.28, 1.28, 3.3, 5.6, 7.3], "RPBE": [0.53, 0.53, 11.2, 12.2, 12.9], "log10_prefactor": 16.9}]}]}, "competing_reactions": {"fastest_steps_of_each_reactant_and_ligand": {"Ru(tmm)(CO)3*": [{"step": "Ru(tmm)(CO)3* → Ru(CH2C(CH)CH2)(CO)3* + H*", "values": "as above"}, {"step": "Ru(tmm)(CO)3* → Ru(tmm)(CO)2* + CO*", "rev-vdW-DF2": [-0.79, 0.26, 9.1, 9.7, 10.1], "r²SCAN+rVV10": [-0.8, 0.28, 8.9, 9.4, 9.9], "optB88-vdW": [-0.86, 0.24, 9.4, 9.9, 10.2], "RPBE": [-0.97, 0.3, 8.7, 9.3, 9.8], "bonds_at_the_saddle": "Ru–C 2.22 Å", "log10_prefactor": 11.9}, {"step": "Ru(tmm)(CO)3* → Ru(CO)3* + tmm*", "note": "Its top is the highest of several saddles.", "rev-vdW-DF2": [-1.14, 0.41, 8.4, 9.1, 9.6], "r²SCAN+rVV10": [-1.18, 0.39, 8.6, 9.3, 9.7], "optB88-vdW": [-1.15, 0.49, 7.6, 8.4, 9.0], "RPBE": [-1.01, 0.68, 5.6, 6.8, 7.6], "bonds_at_the_saddle": "Ru–C 2.17 Å", "log10_prefactor": 12.7}, {"step": "Ru(tmm)(CO)3* → Ru(tmm)(CO)3(g)", "rev-vdW-DF2": [3.4, 3.4, -18.3, -12.0, -7.5], "r²SCAN+rVV10": [4.0, 4.0, -24.7, -17.2, -12.0], "optB88-vdW": [3.22, 3.22, -16.4, -10.3, -6.1], "RPBE": [1.07, 1.07, 6.5, 8.5, 9.9], "log10_prefactor": 17.9}], "H2*": [{"step": "H2* → 2 H*", "rev-vdW-DF2": [-0.71, 0.04, 13.0, 13.1, 13.1], "r²SCAN+rVV10": [-0.77, 0.02, 13.0, 13.1, 13.1], "optB88-vdW": [-0.67, 0.05, 13.0, 13.1, 13.1], "RPBE": [-0.66, 0.04, 13.0, 13.1, 13.1], "bonds_at_the_saddle": "H–H 1.18 Å", "log10_prefactor": 13.4}, {"step": "H2* → H2(g)", "values": "as above"}], "tmm*": [{"step": "tmm* → CH2C(CH)CH2* + H*", "rev-vdW-DF2": [0.2, 0.77, 6.4, 7.6, 8.4], "r²SCAN+rVV10": [0.14, 0.75, 6.6, 7.7, 8.5], "optB88-vdW": [0.34, 0.91, 5.0, 6.4, 7.4], "RPBE": [0.33, 0.88, 5.2, 6.6, 7.6], "bonds_at_the_saddle": "C–H 1.60 Å", "log10_prefactor": 14.4}], "CO*": [{"step": "CO* → CO(g)", "values": "as above"}, {"step": "CO* → C* + O*", "rev-vdW-DF2": [-0.25, 2.03, -8.7, -5.1, -2.5], "r²SCAN+rVV10": [-0.44, 2.07, -9.1, -5.4, -2.8], "optB88-vdW": [-0.18, 2.13, -9.8, -5.9, -3.2], "RPBE": [0.21, 2.42, -12.9, -8.5, -5.4], "bonds_at_the_saddle": "C–O 1.77 Å", "log10_prefactor": 12.8}]}, "the_precursor_alone": {"about": "One dose and purge of the precursor on the clean face at 400 °C, in rev-vdW-DF2's simulation.", "gases_given_off_less_taken_up_per_nm2": {"CO(g)": 13, "H2(g)": 10, "Ru(tmm)(CO)3(g)": -4.3, "C2H2(g)": 2.2, "CH3CCH(g)": 0.023}, "left_on_each_nm2": {"C2*": 5.3, "CHC*": 0.43, "CH2CC*": 0.36, "CH*": 0.33, "C*": 0.052}, "one_of_its_routes": "Ru(tmm)(CO)3(g) → Ru(s) + C2H2(g) + 3 CO(g) + 2 H2(g) + C2*", "steps": [{"step": "Ru(tmm)(CO)3(g) → Ru(tmm)(CO)3*", "values": "as above"}, {"step": "Ru(tmm)(CO)3* → Ru(CH2C(CH)CH2)(CO)3* + H*", "values": "as above"}, {"step": "Ru(CH2C(CH)CH2)(CO)3* → Ru(CO)3* + CH2C(CH)CH2*", "values": "as above"}, {"step": "Ru(CO)3* → Ru(CO)2* + CO*", "values": "as above"}, {"step": "CH2C(CH)CH2* → CH2C(C)CH2* + H*", "values": "as above"}, {"step": "CH2C(C)CH2* → CH2C(C)CH* + H*", "values": "as above"}, {"step": "CH2C(C)CH* → CH2CC* + CH*", "values": "as above"}, {"step": "Ru(CO)2* → Ru(CO)* + CO*", "values": "as above"}, {"step": "CH2CC* → CH2C* + C*", "values": "as above"}, {"step": "Ru(CO)* → Ru* + CO*", "values": "as above"}, {"step": "CH2C* → CHC* + H*", "rev-vdW-DF2": [-0.1, 0.81, 6.2, 7.5, 8.4], "r²SCAN+rVV10": [-0.18, 0.77, 6.6, 7.8, 8.7], "optB88-vdW": [0.03, 0.94, 4.8, 6.3, 7.4], "RPBE": [0.05, 0.93, 4.9, 6.4, 7.4], "bonds_at_the_saddle": "C–H 1.48 Å", "log10_prefactor": 14.6}, {"step": "CHC* → C2* + H*", "rev-vdW-DF2": [0.48, 1.31, 0.7, 2.9, 4.5], "r²SCAN+rVV10": [0.42, 1.31, 0.7, 2.9, 4.5], "optB88-vdW": [0.52, 1.35, 0.3, 2.6, 4.2], "RPBE": [0.55, 1.37, 0.0, 2.4, 4.0], "bonds_at_the_saddle": "C–H 1.60 Å", "log10_prefactor": 14.4}, {"step": "CO* → CO(g)", "times": "3", "values": "as above"}, {"step": "C* + H* → CH*", "rev-vdW-DF2": [-0.05, 0.79, 4.9, 6.4, 7.5], "r²SCAN+rVV10": [0.04, 0.86, 4.2, 5.8, 7.0], "optB88-vdW": [-0.11, 0.79, 5.0, 6.4, 7.5], "RPBE": [-0.12, 0.78, 5.1, 6.6, 7.6], "bonds_at_the_saddle": "C–H 1.62 Å", "log10_prefactor": 13.4}, {"step": "2 CH* → C2H2*", "rev-vdW-DF2": [0.42, 1.22, -0.2, 2.1, 3.7], "r²SCAN+rVV10": [0.53, 1.34, -1.6, 1.0, 2.7], "optB88-vdW": [0.45, 1.23, -0.4, 2.0, 3.6], "RPBE": [0.38, 1.17, 0.3, 2.5, 4.1], "bonds_at_the_saddle": "C–C 2.09 Å", "log10_prefactor": 12.8}, {"step": "C2H2* → C2H2(g)", "rev-vdW-DF2": [3.22, 3.22, -17.1, -11.2, -7.1], "r²SCAN+rVV10": [3.5, 3.5, -20.1, -13.7, -9.2], "optB88-vdW": [3.0, 3.0, -14.8, -9.3, -5.5], "RPBE": [2.42, 2.42, -8.7, -4.2, -1.1], "log10_prefactor": 17.1}, {"step": "2 H* → H2*, with no saddle by assumption", "times": "2", "values": "as above"}, {"step": "H2* → H2(g)", "times": "2", "values": "as above"}, {"step": "Ru* → Ru(s)", "values": "as above"}]}, "by_thermodynamics": {"about": "Each reactant's most favourable overall reaction by itself or with the film, whatever its rate, among the calculated solids and this network's gases, by rev-vdW-DF2's free energy at 300 °C.", "Ru(tmm)(CO)3": {"reaction": "Ru(tmm)(CO)3(g) → Ru(s) + 4 C(s) + 3/2 CO2(g) + 3/2 CH4(g)", "electronic energy, and free energy at 200, 300 and 400 °C with each gas at 1 bar, in eV": {"rev-vdW-DF2": [-3.36, -4.34, -4.53, -4.72], "r²SCAN+rVV10": [-3.42, -4.4, -4.59, -4.78], "optB88-vdW": [-3.28, -4.26, -4.45, -4.64], "RPBE": [-2.65, -3.63, -3.83, -4.01]}, "agreement": "The functionals agree on the sign at 300 °C, where they differ by up to 0.76 eV, or 17% of its mean size."}, "H2": "none"}, "decomposition_in_the_gas": {"method": "Single points in Gaussian bases in our DFT code, on PBE0-D3(BJ) structures, for the single steps that a search with the learned potential OrbMol-v2 found likeliest. Saddles have transition-state theory's rates, and bonds that break without one a ceiling, from rejoining at every collision. The rates are for 10 Pa of the vapour in 100 Pa of N2, and are forward ones alone, so less is lost where the products rejoin. Surfaces, chains and routes of several steps aren't counted, and can be far faster. Against 5 measured rates of silanes' and aluminium alkyls' eliminations at high pressure, the rates were off by a mean factor of 18.1 in ωB97M-V, 19.8 in PBE0-D3(BJ) and 86.0 in r²SCAN-D4. As free-energy barriers, in ωB97M-V, 8 differences between them of over 0.2 eV (0.68 on average) were 29% off, and 100% had the right sign. So ωB97M-V missed our pass mark (tenfold, with differences under 50% off and 85% right in sign). No transition metal's rate was checked, nor the slowing at low pressure. These rates aren't in the simulation.", "Ru(tmm)(CO)3": {"fastest_at_400_°C": "Ru(tmm)(CO)3 → Ru(tmm)(CO)2 + CO", "log10 of a ceiling on the calculated channels' forward rate per second at 200, 300 and 400 °C": {"ωB97M-V": [-0.9, 2.5, 4.6], "PBE0-D3(BJ)": [-3.2, 0.6, 3.2], "r²SCAN-D4": [-3.7, 0.2, 2.9], "ωB97M(2)": [-2.6, 1.1, 3.6], "CCSD(T)": [-1.5, 2.0, 4.3]}}, "H2": {"fastest_at_400_°C": "H2 → 2 H", "log10 of a ceiling on the calculated channels' forward rate per second at 200, 300 and 400 °C": {"ωB97M-V": [-39.8, -31.6, -25.8], "PBE0-D3(BJ)": [-38.0, -30.1, -24.5], "r²SCAN-D4": [-39.4, -31.3, -25.6], "ωB97M(2)": [-39.8, -31.6, -25.8], "CCSD(T)": [-40.2, -31.9, -26.1]}}}}, "simulated_growth": {"about": "Simulated every 25 °C. Growth is the metal's atoms a nm² in the last cycle, and counts from 0.15. It's unlimited, as in chemical vapour deposition, if it's over 30 or if a dose of the precursor by itself still deposits over a quarter as much after 200 to 1,900 s of it, on the shared steps, which lack any traps or routes that this cycle's add. That deposit may then still be changing, by tenfold or more. What one reactant deposits otherwise is named at about that share, and etching is a net loss of the metal. Such rates assume an endless supply of gas. Self-limited growth needn't be saturated, since the cycle may clear the residues that stop a reactant by itself. A window is where growth is self-limited, the metal's share of the deposit is within 9 at.% of the film's, the precursor doesn't go on depositing with its residues, and no foreign solid is named. One is named only if it's favoured at the end of every dose (in unlimited growth, of the precursor's), among the elements and the incomplete set of compounds, nearly all binary, that were calculated. The face also has to hold over one atom a nm² of each of its foreign elements, even if only in whole ligands, so a solid may be favoured within a window too. Of several, the one that gains most for each of its atoms is named, though another may be more stable. Wherever growth passed those tests as self-limited, up to five cycles were also run with the precursor's dose 100 times as long, and likewise with that of any co-reactant with Al or Zn. The precursor's part of a deposit is its metal, and that co-reactant's is all the rest. Unless that part was then under 4.5 atoms a nm², or under 7.5 times the usual growth, whole runs followed with the dose 10 and 100 times as long, and one that swings gives its mean. A rise from one length to the next is steep if each usual dose's length adds over 0.15 atoms a nm², and over a quarter of the usual growth. Growth doesn't count as self-limited where that part passes 45 atoms a nm² (80 for the precursor on a metal, with a co-reactant of Si or B, or with one of Al or Zn where the precursor alone deposits under 0.15) with or after a steep rise, even if it then levels off. Where the hundredfold dose gave under 45, but over 13.5 and over 22.5 times the usual growth, a dose 1,000 times as long was run too, which counts only if its own rise is steep. All those runs start from the clean face, which a longer dose can poison sooner, so a rise can be missed. The amounts are given up to 400 °C, and not for the further runs. All four functionals put every checked deposition from a halide, a carbonyl or RuO4 too far uphill, by about half of its enthalpy's mean size, so a lack of growth, or etching, may be false even where they agree.", "doubt": "The precursor's carbon has no sink in the model's main runs, so any that stays shuts the face, and limits the growth by assumption. A lack of deposition by the precursor alone, or a window's upper end, is therefore no sign that it's stable. In the other limit, if its carbon can also become graphite with no barrier, which may be too easy, the precursor alone first goes on depositing at 300 °C in rev-vdW-DF2. Only bare C atoms and chains become graphite, so any other fragments can jam the face, and delay that by over 100 K. ", "rev-vdW-DF2": {"outcomes": {"50 to 125 °C": "no growth of Ru, with solid C favoured", "150 to 375 °C": "self-limited growth, with solid C favoured", "400 °C": "self-limited growth, with solid C favoured; the precursor by itself deposits more if its residues can form RuC (which is unstable to its elements at 300 °C, and so stands for an impure film)", "425 °C": "growth, with solid C favoured; the deposit rises steeply with a longer dose of Ru(tmm)(CO)3, to several layers; the precursor by itself deposits more if its residues can form RuC (which is unstable to its elements at 300 °C, and so stands for an impure film)", "450 to 650 °C": "unlimited growth, with solid C favoured; the precursor by itself deposits more if its residues can form RuC (which is unstable to its elements at 300 °C, and so stands for an impure film)"}, "°C": [100, 150, 200, 250, 300, 350, 400], "Ru in a cycle": [0.044, 0.29, 0.89, 0.83, 1.6, 2.5, 3.4], "Ru from the precursor alone, with no sink for its carbon": [0, 0, 0, 0, 0.01, 0.12, 0.43], "the same if its residues can form solids": [0, 0, 0.0057, 0, 0.0053, 0.26, 1.4], "Ru from the precursor alone, if its residues can form solids, and its carbon graphite, with no barrier": [0.018, 0, 0, 0, 5.3, 5.5, 9.0], "atoms a nm² in a cycle with longer doses of Ru(tmm)(CO)3": {"375 °C": {"times as long": [1, 10, 100], "Ru": [2.9, 5.0, 25]}, "400 °C": {"times as long": [1, 10, 100], "Ru": [3.4, 8.6, 56]}}, "still_changing_in_the_last_cycle": "100 °C", "earlier_cycles_that_did_grow_where_the_last_doesn't,_if_ten_or_more": {"100 °C": 40, "125 °C": 38}, "C left in broken ligands by its first dose": [8.2, 15, 16, 15, 15, 14, 13], "at_125_°C_where_the_cycles_give_no_growth": {"left_on_each_nm2": {"CH*": 14, "H*": 2.0}, "most_limiting_step": "CH3* + H* → CH4*, in the dose and purge of H2. Its barrier on the bare face is 1.16 eV. Made ten times faster both ways, it raises the growth a few cycles later from 0.098 to 0.39, the most of 19 tried that pile up no residue. Over the last 20 of 200 more cycles the mean growth is 0.44 with that haste, and 0.098 without."}}, "r²SCAN+rVV10": {"outcomes": {"50 to 100 °C": "no growth of Ru, with solid C favoured", "125 to 175 °C": "self-limited growth, with solid C favoured", "200 to 225 °C": "no growth of Ru", "250 to 300 °C": "self-limited growth, with solid C favoured", "325 to 400 °C": "self-limited growth", "425 to 450 °C": "self-limited growth; the precursor by itself deposits more if its residues can form RuC (which is unstable to its elements at 300 °C, and so stands for an impure film)", "475 °C": "growth; the deposit rises steeply with a longer dose of Ru(tmm)(CO)3, to several layers; the precursor by itself deposits more if its residues can form RuC (which is unstable to its elements at 300 °C, and so stands for an impure film)", "500 to 650 °C": "unlimited growth, with solid C favoured; the precursor by itself deposits more if its residues can form RuC (which is unstable to its elements at 300 °C, and so stands for an impure film)"}, "°C": [100, 150, 200, 250, 300, 350, 400], "Ru in a cycle": [0.1, 0.22, 0.0071, 0.54, 2.8, 3.3, 3.6], "Ru from the precursor alone, with no sink for its carbon": [0.014, 0, 0, 0, 0, 0.042, 0.21], "the same if its residues can form solids": [0.014, 0, 0, 0, 0, 0.067, 0.51], "Ru from the precursor alone, if its residues can form solids, and its carbon graphite, with no barrier": [0.015, 0, 0, 0, 0.0056, 5.4, 6.0], "earlier_cycles_that_did_grow_where_the_last_doesn't,_if_ten_or_more": {"200 °C": 16}, "C left in broken ligands by its first dose": [7.9, 11, 16, 16, 15, 15, 14], "at_100_°C_where_the_cycles_give_no_growth": {"left_on_each_nm2": {"H*": 9.8, "CO*": 8.6, "CH*": 2.8, "CH3CC*": 0.23}, "most_limiting_step": "CO* → CO(g), in the dose and purge of Ru(tmm)(CO)3. Its barrier on the bare face is 2.22 eV. Made ten times faster both ways, it raises the growth a few cycles later from 0.1 to 0.31, the most of 10 tried that pile up no residue. Over the last 20 of 200 more cycles the mean growth is 0.27 with that haste, and 0.1 without."}}, "optB88-vdW": {"outcomes": {"50 to 75 °C": "no growth of Ru, with solid C favoured", "100 to 350 °C": "self-limited growth, with solid C favoured", "375 to 650 °C": "unlimited growth, with solid C favoured; the precursor by itself deposits more if its residues can form RuC (which is unstable to its elements at 300 °C, and so stands for an impure film)"}, "°C": [100, 150, 200, 250, 300, 350, 400], "Ru in a cycle": [0.16, 0.54, 0.67, 1.2, 3.3, 4.3, 6.2], "Ru from the precursor alone, with no sink for its carbon": [0, 0, 0, 0.0052, 0.024, 0.96, 3.9], "the same if its residues can form solids": [0, 0, 0.006, 0, 0.047, 1.1, 6.3], "Ru from the precursor alone, if its residues can form solids, and its carbon graphite, with no barrier": [0, 0, 0, 0, 5.2, 5.5, 10], "C left in broken ligands by its first dose": [8.3, 16, 15, 15, 15, 14, 12], "at_75_°C_where_the_cycles_give_no_growth": {"left_on_each_nm2": {"CH*": 6.9, "CO*": 5.6, "H*": 2.9, "CH3C*": 0.055}, "most_limiting_step": "None was confirmed. Making CO* → CO(g) ten times faster both ways raises the growth a few cycles later from 0.058 to 0.24, the most of 11 tried that pile up no residue, but that gain fades. Over the last 20 of 200 more cycles the mean growth is 0.064 with that haste, and 0.048 without. No other step was followed so long."}}, "RPBE": {"outcomes": {"50 to 125 °C": "no growth of Ru, with solid C favoured", "150 to 625 °C": "self-limited growth, with solid C favoured", "650 °C": "self-limited growth"}, "°C": [100, 150, 200, 250, 300, 350, 400], "Ru in a cycle": [0.031, 0.17, 0.19, 0.36, 0.4, 0.37, 0.36], "Ru from the precursor alone, with no sink for its carbon": [0, 0, 0, 0, 0, 0, 0], "Ru from the precursor alone, if its residues can form solids, and its carbon graphite, with no barrier": [0, 0, 5.4, 58, 910, 3600, 4700], "still_changing_in_the_last_cycle": "75 °C", "earlier_cycles_that_did_grow_where_the_last_doesn't,_if_ten_or_more": {"100 °C": 13}, "C left in broken ligands by its first dose": [5.5, 9.5, 9.1, 7.7, 5.0, 4.2, 4.2], "at_125_°C_where_the_cycles_give_no_growth": {"left_on_each_nm2": {"C*": 3.1, "CHC*": 0.67, "CH*": 0.16, "CH2CC*": 0.1}, "most_limiting_step": "CH2CH* + H* → C2H4*, in the dose and purge of H2. Its barrier on the bare face is 0.58 eV. Made ten times faster both ways, it raises the growth a few cycles later from 0.1 to 0.26, the most of 17 tried that pile up no residue. Over the last 20 of 200 more cycles the mean growth is 0.26 with that haste, and 0.1 without."}}, "rev-vdW-DF2, if every adsorbate crowds every other": {"50 to 200 °C": "no growth of Ru, with solid C favoured", "225 to 350 °C": "self-limited growth, with solid C favoured", "375 to 650 °C": "unlimited growth, with solid C favoured; the precursor by itself deposits more if its residues can form RuC (which is unstable to its elements at 300 °C, and so stands for an impure film)"}}, "one_simulated_cycle": {"about": "Cycle 15 of rev-vdW-DF2's simulation at 275 °C, on each nm². Only the largest amounts are given.", "doses": [{"dose": "Ru(tmm)(CO)3", "gases_given_off_less_taken_up": {"CO(g)": 3.5, "H2(g)": 1.2, "Ru(tmm)(CO)3(g)": -1.2, "C2H2(g)": 0.23}, "left_after_its_purge": {"CH*": 4.1, "CHC*": 2.0, "CH2CC*": 1.5, "C2*": 0.79, "CH3CC*": 0.062}}, {"dose": "H2", "gases_given_off_less_taken_up": {"H2(g)": -3.2, "CH4(g)": 1.1, "C2H4(g)": 0.94, "CH3CHCH2(g)": 0.4}, "left_after_its_purge": {"CHC*": 2.3, "CH*": 2.0, "C2*": 0.83, "C*": 0.71, "CH2CC*": 0.42}}]}, "simulated_window_up_to_400_°C": {"rev-vdW-DF2": "none", "r²SCAN+rVV10": "325 to 400 °C", "optB88-vdW": "none", "RPBE": "none", "agreement": "The functionals disagree on whether there is one.", "rev-vdW-DF2, if every adsorbate crowds every other": "none", "what the precursor's own deposition leaves of each window if its carbon can also become graphite with no barrier": {"r²SCAN+rVV10": "none"}, "self-limited growth, without the window's other conditions": {"rev-vdW-DF2": "150 to 400 °C", "r²SCAN+rVV10": "125 to 175 and 250 to 400 °C", "optB88-vdW": "100 to 350 °C", "RPBE": "150 to 400 °C"}}}